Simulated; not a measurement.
{"formula": "BaU2S5", "space_group": "P2_1/c", "property": "orbital make-up of the electronic states", "method": {"name": "r²SCAN, with Löwdin's projections of the states", "program": "our DFT code", "known_error": "In our tests on 61 crystals, our DFT code and VASP agreed within 0.05 eV on a centre and 1 point on a share nine times in ten, but another choice of orbitals often changes a share by 10 to 60% of itself, and typically moves a centre by 0.1 eV, or by 0.3 for an early metal's d and 0.7 for a metal's p."}, "notes": ["Our DFT code projects the states on free atoms' orbitals, made orthogonal by Löwdin's method, and our own script averages over energy, so counts and shares are approximate.", "A shell's centre is the mean energy of the middle 80% of its filled states, over all its element's atoms, and its marks are the means around their 10% and 90% points. Its count includes its share of the bonds, so a formally empty shell has one too.", "Energies are from the valence-band top, and states are counted down to −12 eV, or −17 for Ba 5p, U 6d and S 3p. A shell may have gaps between its marks, so its centre is a mean and needn't be a level. Weight in a distant band can pull a mark far out, and the centre too.", "In reality the 5f states of U are much changed by spin–orbit coupling and by correlation, which are left out, so their figures are only a rough guide.", "The shares of the highest filled and the lowest empty state are means over any states that are degenerate with them. Those within 0.3 eV can differ, since a flatter band nearby can outweigh that state.", "The rest of the states lies in shells that aren't named, such as most elements' outer s, or in no orbital, as between the atoms. Most metals' empty p shells aren't projected on, so their neighbours' counts and shares take in part of that weight.", "The empty d shell of Ba is projected on for the shares, and not for the counts.", "The d shells of Ba and U are wide enough to take in part of the neighbours' states, so their weight in the filled states can be too high.", "These states are calculated without spin–orbit coupling, which would split Ba 5p.", "The remaining notes are on the crystal's structure and ground state.", "A partly filled 5f shell has several states in r²SCAN, and a calculation can end in one that is up to 0.1 eV per atom above the lowest, with another gap and another ranking of the magnetic orders.", "The ground state's moments on uranium are the spins alone, without the orbital moments that spin–orbit coupling brings. The real moments on uranium, and their order, may be quite different, or they may vanish.", "r²SCAN puts the filled 5f levels of uranium too high and the empty ones too low, so the real gap may be much wider than r²SCAN's.", "r²SCAN can choose the wrong magnetic order, or give one to a crystal that really has none."], "caution": "The crystal's structure or ground state is in some doubt; see the notes after the results.", "values": {"filled_shells": {"Ba 5p": {"electrons_per_atom": 6.0, "centre_eV": -12.9, "lower_mark_eV": -13.7, "upper_mark_eV": -11.7}, "U 6d": {"electrons_per_atom": 2.3, "centre_eV": null, "lower_mark_eV": null, "upper_mark_eV": -2.1}, "U 5f": {"electrons_per_atom": 2.9, "centre_eV": -0.89, "lower_mark_eV": -2.8, "upper_mark_eV": -0.2}, "S 3p": {"electrons_per_atom": 4.6, "centre_eV": -2.82, "lower_mark_eV": -4.4, "upper_mark_eV": -1.5}}, "shares_within_0.3_eV_of_the_valence_band_top_percent": {"U 5f": 87, "S 3p": 10, "U 6d": 2, "Ba 5d": 1, "the rest": 1}, "shares_within_0.3_eV_of_the_conduction_band_bottom_percent": {"U 5f": 89, "S 3p": 5, "U 6d": 4, "Ba 5d": 1, "the rest": 1}, "shares_of_the_highest_filled_state_percent": {"U 5f": 77, "S 3p": 19, "U 6d": 2, "Ba 5d": 1, "the rest": 2}, "shares_of_the_lowest_empty_state_percent": {"U 5f": 93, "U 6d": 3, "S 3p": 2, "Ba 5d": 1, "the rest": 1}, "other_spins_edge_below_the_valence_band_top_eV": 0.75, "other_spins_edge_above_the_conduction_band_bottom_eV": 0.83, "top_and_bottom_have_opposite_spins": false}, "structure": {"cell": {"a": 8.502, "b": 7.601, "c": 11.88, "beta": 90.63}, "sites": [["Ba", "4e", 0.0089, 0.054, 0.3316], ["U", "4e", 0.2546, 0.5638, 0.4932], ["U", "4e", 0.4974, 0.5183, 0.1785], ["S", "4e", 0.0335, 0.1768, 0.0722], ["S", "4e", 0.2759, 0.6877, 0.7139], ["S", "4e", 0.283, 0.1589, 0.811], ["S", "4e", 0.2943, 0.5487, 0.9978], ["S", "4e", 0.4603, 0.1585, 0.1004]], "relaxed_in": "r²SCAN", "starting_structure": "a measured one from the Crystallography Open Database"}, "ground_state": {"method": "r²SCAN", "program": "our DFT code", "energy_above_hull_meV_per_atom": 0, "magnetic_order": "ferromagnetic"}, "notes_on_the_results": {"notes": ["Part of U 6d lies far down, among the s bands, which pull its lower mark down to −12.6 eV, and can pull its centre too, which comes out at −4.98 eV, so neither is given as a value.", "The highest energy at which Ba 5p holds most of the states is −12.79 eV, with no empty range between that and the next filled states.", "The remaining notes are on the crystal's structure and ground state.", "The ground state's band edges weren't searched for again with spin–orbit coupling, so its gap with that may be too wide."]}, "run_times": {"this_property": ["Our DFT code, r²SCAN single point with density of states, with its SCF unconverged, 2 runs (32 atoms, 48 k-points, 280-point k-mesh for the density of states, spin-polarised): 6.6 to 6.7 min each on 16 vCPUs (AMD EPYC).", "Our DFT code, r²SCAN single point with density of states, 2 runs (32 atoms, 48 k-points, 280-point k-mesh for the density of states, spin-polarised): 13 to 14 min each on 32 vCPUs (AMD EPYC).", "Together these used 18 vCPU-hours.", "Of these, the runs added for the analysis of the shells (methods run: r²SCAN) used 9.0 vCPU-hours.", "Of these, the runs added for the analysis of the band edges (methods run: r²SCAN) used 8.9 vCPU-hours.", "A calculation may also rest on runs that weren't added for it."]}}